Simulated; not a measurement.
{"formula": "C14H11AgN6O3", "space_group": "P-1", "property": "electric field gradients and quadrupole couplings", "method": {"name": "r²SCAN+rVV10", "program": "dft", "known_error": "In our tests on 74 crystals, 83 quadrupole couplings of various elements lay typically 10% from the measured ones, and within 25% four times in five, though small ones can be far off."}, "notes": ["The gradients are for atoms at rest. Vzz is the tensor's principal value of largest size. A coupling is the size of eQVzz/h, for the isotope's tabulated quadrupole moment Q (Stone, IAEA, INDC(NDS)-0833, 2021). A site's number counts its element's sites in the structure's order.", "Our tests had no ²H, and no ¹⁴N in a molecule. Where water or a CH₃, NH₃ or NH₄ group turns, a measured coupling is an average, and can be far smaller.", "The remaining notes are on the crystal's structure and ground state.", "r²SCAN+rVV10 puts Cu's and Ag's filled d levels too high, so such a compound's gap is typically 0.6 to 1.1 eV too narrow, and can close."], "caution": "Some of these results are doubtful; see the notes after them.", "values": {"sites": {"Ag": {"Vzz_1e21_V_per_m2": -15.9, "asymmetry": 0.49}, "C1": {"Vzz_1e21_V_per_m2": 3.27, "asymmetry": 0.45}, "C2": {"Vzz_1e21_V_per_m2": 3.21, "asymmetry": 0.48}, "C3": {"Vzz_1e21_V_per_m2": 2.48, "asymmetry": 0.13}, "C4": {"Vzz_1e21_V_per_m2": 2.37, "asymmetry": 0.83}, "C5": {"Vzz_1e21_V_per_m2": 1.93, "asymmetry": 0.23}, "C6": {"Vzz_1e21_V_per_m2": 2.36, "asymmetry": 0.78}, "C7": {"Vzz_1e21_V_per_m2": 3.0, "asymmetry": 0.82}, "C8": {"Vzz_1e21_V_per_m2": 2.93, "asymmetry": 0.76}, "C9": {"Vzz_1e21_V_per_m2": 3.3, "asymmetry": 0.23}, "C10": {"Vzz_1e21_V_per_m2": 3.32, "asymmetry": 0.04}, "C11": {"Vzz_1e21_V_per_m2": 3.91, "asymmetry": 0.01}, "C12": {"Vzz_1e21_V_per_m2": 3.2, "asymmetry": 0.14}, "C13": {"Vzz_1e21_V_per_m2": 3.16, "asymmetry": 0.09}, "C14": {"Vzz_1e21_V_per_m2": 3.85, "asymmetry": 0.03}, "O1": {"Vzz_1e21_V_per_m2": 21.2, "asymmetry": 0.93, "isotope": "17O", "quadrupole_coupling_size_MHz": 13.1, "highest_NQR_line_MHz": 3.51}, "O2": {"Vzz_1e21_V_per_m2": 22.0, "asymmetry": 0.78, "isotope": "17O", "quadrupole_coupling_size_MHz": 13.6, "highest_NQR_line_MHz": 3.73}, "O3": {"Vzz_1e21_V_per_m2": 21.3, "asymmetry": 0.93, "isotope": "17O", "quadrupole_coupling_size_MHz": 13.2, "highest_NQR_line_MHz": 3.53}, "N1": {"Vzz_1e21_V_per_m2": -7.01, "asymmetry": 0.26, "Vzz_axis": "at 57° to its shortest bond (to C)", "isotope": "14N", "quadrupole_coupling_size_MHz": 3.47, "highest_NQR_line_MHz": 2.83}, "N2": {"Vzz_1e21_V_per_m2": -7.62, "asymmetry": 0.16, "Vzz_axis": "at 56° to its shortest bond (to C)", "isotope": "14N", "quadrupole_coupling_size_MHz": 3.77, "highest_NQR_line_MHz": 2.98}, "N3": {"Vzz_1e21_V_per_m2": -7.2, "asymmetry": 0.21, "Vzz_axis": "at 57° to its shortest bond (to C)", "isotope": "14N", "quadrupole_coupling_size_MHz": 3.56, "highest_NQR_line_MHz": 2.86}, "N4": {"Vzz_1e21_V_per_m2": -7.58, "asymmetry": 0.19, "Vzz_axis": "at 58° to its shortest bond (to C)", "isotope": "14N", "quadrupole_coupling_size_MHz": 3.75, "highest_NQR_line_MHz": 2.99}, "N5": {"Vzz_1e21_V_per_m2": -7.41, "asymmetry": 0.32, "Vzz_axis": "at 79° to the line to its nearest atom, an H", "isotope": "14N", "quadrupole_coupling_size_MHz": 3.66, "highest_NQR_line_MHz": 3.04}, "N6": {"Vzz_1e21_V_per_m2": 0.38, "asymmetry": 0.84, "Vzz_axis": "towards a neighbouring O", "isotope": "14N", "quadrupole_coupling_size_MHz": 0.186, "highest_NQR_line_MHz": 0.178}, "H1": {"Vzz_1e21_V_per_m2": 2.78, "asymmetry": 0.07, "isotope": "2H", "quadrupole_coupling_size_MHz": 0.192, "highest_NQR_line_MHz": 0.147}, "H2": {"Vzz_1e21_V_per_m2": 2.84, "asymmetry": 0.08, "isotope": "2H", "quadrupole_coupling_size_MHz": 0.196, "highest_NQR_line_MHz": 0.151}, "H3": {"Vzz_1e21_V_per_m2": 2.67, "asymmetry": 0.07, "isotope": "2H", "quadrupole_coupling_size_MHz": 0.184, "highest_NQR_line_MHz": 0.141}, "H4": {"Vzz_1e21_V_per_m2": 2.78, "asymmetry": 0.1, "isotope": "2H", "quadrupole_coupling_size_MHz": 0.192, "highest_NQR_line_MHz": 0.149}, "H5": {"Vzz_1e21_V_per_m2": 3.38, "asymmetry": 0.18, "isotope": "2H", "quadrupole_coupling_size_MHz": 0.234, "highest_NQR_line_MHz": 0.186}, "H6": {"Vzz_1e21_V_per_m2": 3.31, "asymmetry": 0.18, "isotope": "2H", "quadrupole_coupling_size_MHz": 0.229, "highest_NQR_line_MHz": 0.182}, "H7": {"Vzz_1e21_V_per_m2": 2.82, "asymmetry": 0.08, "isotope": "2H", "quadrupole_coupling_size_MHz": 0.195, "highest_NQR_line_MHz": 0.15}, "H8": {"Vzz_1e21_V_per_m2": 2.76, "asymmetry": 0.07, "isotope": "2H", "quadrupole_coupling_size_MHz": 0.191, "highest_NQR_line_MHz": 0.147}, "H9": {"Vzz_1e21_V_per_m2": 2.79, "asymmetry": 0.04, "isotope": "2H", "quadrupole_coupling_size_MHz": 0.193, "highest_NQR_line_MHz": 0.147}, "H10": {"Vzz_1e21_V_per_m2": 2.88, "asymmetry": 0.05, "isotope": "2H", "quadrupole_coupling_size_MHz": 0.199, "highest_NQR_line_MHz": 0.152}, "H11": {"Vzz_1e21_V_per_m2": 2.9, "asymmetry": 0.04, "isotope": "2H", "quadrupole_coupling_size_MHz": 0.2, "highest_NQR_line_MHz": 0.152}}}, "structure": {"cell": {"a": 7.73, "b": 8.674, "c": 10.632, "alpha": 96.01, "beta": 90.73, "gamma": 106.8}, "sites": [["Ag", "2i", 0.0127, 0.3089, 0.2451], ["C", "2i", 0.084, 0.6941, 0.297], ["C", "2i", 0.1114, 0.8386, 0.5014], ["C", "2i", 0.1159, 0.3975, 0.5532], ["C", "2i", 0.1546, 0.6632, 0.1712], ["C", "2i", 0.1699, 0.8333, 0.3779], ["C", "2i", 0.2033, 0.9682, 0.6028], ["C", "2i", 0.214, 0.4747, 0.0219], ["C", "2i", 0.2279, 0.0609, 0.8156], ["C", "2i", 0.2311, 0.7887, 0.0989], ["C", "2i", 0.2919, 0.5921, 0.944], ["C", "2i", 0.2991, 0.7519, 0.9829], ["C", "2i", 0.3327, 0.1086, 0.5757], ["C", "2i", 0.3557, 0.2048, 0.7961], ["C", "2i", 0.4105, 0.2277, 0.674], ["O", "2i", 0.2812, 0.1787, 0.1506], ["O", "2i", 0.423, 0.3756, 0.2925], ["O", "2i", 0.4867, 0.1467, 0.2786], ["N", "2i", 0.031, 0.2756, 0.4647], ["N", "2i", 0.0572, 0.4222, 0.6699], ["N", "2i", 0.1448, 0.5082, 0.1323], ["N", "2i", 0.1546, 0.9443, 0.7219], ["N", "2i", 0.2675, 0.5042, 0.5199], ["N", "2i", 0.3962, 0.2322, 0.2403], ["H", "2i", 0.1839, 0.0373, 0.9102], ["H", "2i", 0.2058, 0.3484, 0.9971], ["H", "2i", 0.2381, 0.9128, 0.1327], ["H", "2i", 0.2849, 0.9244, 0.3479], ["H", "2i", 0.3222, 0.4666, 0.4405], ["H", "2i", 0.3528, 0.5765, 0.5899], ["H", "2i", 0.3429, 0.5576, 0.8543], ["H", "2i", 0.3723, 0.1252, 0.4795], ["H", "2i", 0.3602, 0.8465, 0.9243], ["H", "2i", 0.4137, 0.295, 0.8752], ["H", "2i", 0.5121, 0.3376, 0.6565]], "relaxed_in": "r²SCAN+rVV10", "starting_structure": "a measured one from the Crystallography Open Database"}, "ground_state": {"method": "r²SCAN+rVV10", "program": "dft", "energy_above_hull_meV_per_atom": 320, "magnetic_order": "none"}, "notes_on_the_results": {"notes": ["By Löwdin's projections, N2's p orbital along the axis of Vzz holds 1.59 electrons, and the two across it 1.19 each on average; N4's p orbital along the axis of Vzz holds 1.57 electrons, and the two across it 1.18 each on average; N5's p orbital along the axis of Vzz holds 1.67 electrons, and the two across it 1.28 each on average. These counts move charge from anions to cations, so they compare only between sites with like neighbours, and to about 0.03 electron. In our tests such counts followed large changes of a gradient, but not always those of about 10%.", "Where the asymmetry is near 1, Vzz's sign and axis say little.", "The remaining notes are on the crystal's structure and ground state.", "Its volume ends 8% smaller than in the measured structure from which it began. The calculation leaves out thermal and zero-point expansion."]}, "run_times": {"this_property": ["r²SCAN+rVV10 single point with electric field gradients (70 atoms, 64 k-points): 42 s on 16 vCPUs (Intel Xeon).", "r²SCAN+rVV10 single point (70 atoms, 64 k-points): 82 s on 16 vCPUs (Intel Xeon).", "Together these used 33 vCPU-minutes."]}}